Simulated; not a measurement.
{"formula": "FePO4", "space_group": "C222_1", "property": "refractive index and optical absorption", "method": {"name": "r²SCAN+U by independent particles, moved to HSE06's gap, without excitons, local fields, phonons or spin–orbit coupling", "program": "dft", "known_error": "We have no test on magnets, and in our tests on 54 other crystals with direct gaps over 1.2 eV, it missed the refractive index measured below the gap by 3% on average."}, "notes": ["In a magnet one shift for all transitions is crude, and those within an ion's own shell, which colour many such crystals, are missing.", "The onsets share the error of HSE06's gap. In our tests on 44 magnetic insulators of 3d metals, HSE06 missed the measured gap, mostly an edge of absorption, by 0.7 eV on average, and was usually too wide.", "Coordinates of k are in the reciprocal axes of the conventional cell.", "The remaining notes are on the crystal's structure and ground state.", "In our tests on oxides, the gap in r²SCAN with a U missed measured ones by 0.5 eV on average, and was about as often too wide as too narrow.", "r²SCAN+U can choose the wrong magnetic order, or give one to a crystal that really has none."], "caution": "The crystal's structure or ground state is in some doubt; see the notes after the results.", "values": {"refractive_index_at_long_wavelengths": 1.64, "electronic_permittivity": 2.71, "refractive_index_at_589_nm": 1.68, "refractive_index_at_589_nm_by_polarisation": {"along a": 1.68, "along b": 1.68, "along c": 1.69}, "birefringence_at_long_wavelengths": 0.015, "birefringence_at_589_nm": 0.016, "abbe_number": 23, "onset_of_direct_absorption_at_1_per_μm_eV": 4.31, "onset_above_band_gap_eV": 0.01, "onset_of_direct_absorption_at_10_per_μm_eV": 4.48, "direct_absorption_at_589_nm_per_μm": 0, "efficiency_of_an_ideal_solar_cell_0.5_μm_thick_by_direct_absorption_percent": 0.0}, "measured": ["Measured on FePO4 (phase not stated): refractive index 1.75 (at 589 nm, middle principal value).", "Measured on FePO4 (phase not stated): refractive index 1.77 (at 589 nm, greatest principal value).", "Measured on FePO4 (heterosite, Pnma): refractive index 1.91 (at 589 nm, greatest principal value, natural mineral, may contain Mn).", "Measured on FePO4 (heterosite, Pnma): refractive index 1.89 (at 589 nm, middle principal value, natural mineral, may contain Mn)."], "structure": {"cell": {"a": 7.216, "b": 7.244, "c": 7.104}, "sites": [["Fe", "4a", 0.188, 0, 0], ["P", "4b", 0, 0.3155, 0.25], ["O", "8c", 0.0369, 0.1961, 0.0756], ["O", "8c", 0.169, 0.4378, 0.2906]], "relaxed_in": "r²SCAN+U (U = 2.5 eV on Fe)", "starting_structure": "a calculated one from the Alexandria database"}, "ground_state": {"method": "r²SCAN+U", "program": "dft", "energy_above_hull_meV_per_atom": 27, "magnetic_order": "antiferromagnetic"}, "notes_on_the_results": {"notes": ["Every transition is moved up by 1.19 eV, which makes the least direct gap 4.31 eV, as in HSE06. That is also its band gap, to within 0.02 eV.", "The transition across r²SCAN+U's least direct gap, at a point near k = (0, 0.84, 0.29), is weak: its Kane energy 2|p|²/m is 0.12 eV, as a mean over polarisations (0.05 along a, 0.03 along b and 0.27 along c). No transition at that point up to 3.0 eV higher has a mean Kane energy of 1 eV.", "The polarisations' onsets lie close together: their spread, from where one reaches 1 per μm to where all do, is 0.02 eV.", "Up to 11 eV, the mean ε₂, smoothed by 0.1 eV, has peaks of 2.7 at 5.2 eV, 1.6 at 6.8 eV and 1.7 at 10.4 eV.", "The remaining notes are on the crystal's structure and ground state.", "The crystal lies 27 meV per atom above another structure of this formula, one from the Materials Project in space group P-1.", "Another structure of this formula, a measured one (COD 1518115) in space group P3_121, lies 10 meV per atom below the crystal."]}, "run_times": {"this_property": ["HSE06 single point with band energies (12 atoms, 32 k-points, bands at 2 k-points, spin-polarised): 51 s on 16 vCPUs (Intel Xeon).", "r²SCAN+U single point with independent-particle optics (12 atoms, 200 k-points, 100-point k-mesh for the optics, 94 bands, k·p interpolation between the k-points, spin-polarised): 46 s on 16 vCPUs (Intel Xeon).", "r²SCAN+U single point with independent-particle optics (12 atoms, 200 k-points, 1 k-point for the optics, 31 empty bands, spin-polarised): 51 s on 16 vCPUs (Intel Xeon).", "Together these used 39 vCPU-minutes."]}}